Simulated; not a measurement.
{"formula": "Ca2SnO4", "space_group": "Pbam", "property": "point defect", "of": {"defect": "O vacancy", "site": ["O", "4g", 0.2274, 0.0483, 0]}, "method": {"name": "DD-RSH-CAM supercell at one k-point, with the atoms relaxed from where r²SCAN left them after a search in PBEsol, and corrected for its size, with r²SCAN's changes of energy in a larger supercell of 224 atoms", "program": "VASP 6.6.1, with our DFT code for the band gap and the permittivities, and pydefect 0.10.1 for the correction", "known_error": "Seven anion vacancies' levels were 0.2 eV from measured ones on average; those tests had no larger supercell and no relaxation in the hybrid."}, "notes": ["An element's sites are numbered in the order in which the structure lists them.", "In our tests on nine oxides of Zn, Cd or main-group metals, DD-RSH-CAM's gap was always wider than the measured one, by 0.7 eV on average. So this gap may be too wide, and levels may lie nearer one edge or both than is given.", "The remaining notes are on the crystal's structure and ground state.", "The gap in r²SCAN is typically 20 to 30% too narrow, by our tests."], "caution": "Some of these results are doubtful; see the notes after them.", "structure": {"cell": {"a": 5.743, "b": 9.717, "c": 3.266}, "sites": [["Ca", "4g", 0.0702, 0.3184, 0], ["Sn", "2b", 0, 0, 0.5], ["O", "4g", 0.2274, 0.0483, 0], ["O", "4h", 0.1357, 0.8073, 0.5]], "relaxed_in": "r²SCAN", "starting_structure": "a measured one from the Crystallography Open Database"}, "values": {"host_band_gap_eV": 5.96, "stable_charges": [2, 1, 0], "further_charges_may_be_stable": true, "transition_levels": [{"charges": "+2/+1", "above_valence_band_eV": 3.92, "below_conduction_band_eV": 2.04}, {"charges": "+1/0", "above_valence_band_eV": 4.22, "below_conduction_band_eV": 1.74}], "capture_of_a_carrier": {"charge_before": 1, "captures": "hole", "zero_phonon_line_eV": 3.92, "relaxation_energy_eV": 1.2, "mean_phonon_energy_meV": 50, "huang_rhys_factor": 23.8, "classical_barrier_to_nonradiative_capture_eV": 1.55, "emission_peak_if_radiative_eV": 2.72, "emission_width_at_300_K_eV": 0.67}}, "ground_state": {"method": "r²SCAN", "program": "our DFT code", "energy_above_hull_meV_per_atom": 0, "magnetic_order": "none"}, "notes_on_the_results": {"notes": ["Charges from +2 to 0 were calculated, in a supercell of 84 atoms whose images lie 11.3 Å apart. There, at one mean-value k-point, away from Γ, VASP relaxed twelve defect structures with PBEsol, and then, with r²SCAN, the best at each charge that the defect held. A relaxation stops, often at its first step in the second functional, once it is predicted to gain under 4 meV more in the first or 8 meV in the second, and that gain is counted. One that runs out of steps may have up to 50 meV left. The size correction (after Kumagai and Oba) uses a static permittivity of 10.6 to 12.8 by axis. Each of two sites of O had its own search through the charges. The numbers here are for the site O1, on which the defect costs least in r²SCAN, to within 0.1 eV, in mid-gap.", "VASP then relaxed the perfect cell and three of the defect's structures in DD-RSH-CAM, on the same lattice. The perfect cell's atoms moved by up to 0.02 Å, which gained 0.23 eV, and the defect's structures were given the same moves beforehand. The valence-band top is the perfect cell's highest level, moved by r²SCAN's step from its k-point to the true top. The gap of 5.96 eV is DD-RSH-CAM's by our DFT code on r²SCAN's structure, plus the 0.10 eV by which relaxing widened it at the cell's k-point. These values leave out spin–orbit coupling, which hardly changes the ground state's gap. DD-RSH-CAM's share of exact exchange falls from 100% at short range to 27% at long range, which is the inverse of the crystal's electronic permittivity, and is half way between at 0.3 Å.", "With r²SCAN, VASP also relaxed the states that are stable or nearly so in a larger supercell, of 224 atoms whose images lie 15.0 Å apart, and corrected them likewise. That changed their energies by −0.05 eV at +2, −0.01 eV at +1 and 0.00 eV at 0. DD-RSH-CAM wasn't run in that cell, and its energies at those charges are given the same changes.", "As the Fermi level rises through the gap, the defect's charge goes from +2 to +1, then 0. (+2/+1) lies 3.92 eV above the valence-band top and 2.04 eV below the conduction-band bottom. (+1/0) lies 4.22 eV above the valence-band top and 1.74 eV below the conduction-band bottom. No negative state was found to be stable in the gap.", "Counting from the valence-band top, the study from r²SCAN's energies, in HSE06's gap of 4.5 eV, has (+2/+1) at 2.79 eV; (+1/0) at 3.05 eV. That puts (+2/+1) 1.71 eV and (+1/0) 1.45 eV below HSE06's conduction-band bottom.", "At a charge of +2, its 2 nearest Sn (at first 2.13 Å away) move about 0.3 Å outwards, and its 2 nearest Ca (at first 2.38 to 2.52 Å away) move about 0.25 Å outwards. At a charge of +1, with one unpaired electron and 78% of the atoms' spin on five O and two Sn, its 2 nearest Sn (at first 2.13 Å away) move about 0.1 Å outwards, and its 2 nearest Ca (at first 2.38 to 2.52 Å away) move about 0.15 Å outwards. At a charge of 0, its 2 nearest Sn (at first 2.13 Å away) move about 0.05 Å inwards, and its 2 nearest Ca (at first 2.38 to 2.52 Å away) move about 0.1 Å outwards.", "The defect's own relaxation in DD-RSH-CAM gained 0.02 eV at +2, 0.05 eV at +1 and 0.04 eV at 0.", "At a charge of +1 the defect can capture a hole from the valence-band top, which frees 3.92 eV. The atoms then move, by 2.9 amu^½ Å in mass-weighted distance, and give 1.20 eV to phonons, so the emission peaks at 2.72 eV. Of that relaxation, 0.35 eV is the correction for the cell's size, mostly for the ions' polarisation beyond it. The motion and its forces are only those within the cell. By the forces that set off that motion, the phonons' mean energy is 50 meV, and so the Huang–Rhys factor is 24. That makes the band 0.58 eV wide at half its height in the cold, and 0.67 eV at 300 K. The two states' parabolas cross 1.5 eV up, which is the classical barrier to capture without light. Any error in DD-RSH-CAM's gap passes into these energies. Stiff modes rule the phonons' mean energy, so the Huang–Rhys factor is a lower bound. This hybrid's light wasn't checked against measurement.", "No run was made at a negative charge, since the search stops where PBEsol shows no level of the defect's own for more electrons, so such a state isn't ruled out.", "The levels on the other site are only for information, and are from r²SCAN's energies in the first supercell, counted from HSE06's valence-band top. On O2 it costs 0.39 eV more in mid-gap, and has (+2/+1) at 2.48 eV; (+1/0) at 2.68 eV. Another site is within 0.1 eV of the cheapest somewhere in the gap, and its donor and deepest levels may differ from the reported site's by over 0.25 eV, so the real crystal may have both sites' levels."]}, "run_times": {"this_property": ["Our DFT code, r²SCAN DFPT permittivity and Born charges with their ground state (14 atoms, 60 k-points, further k-points of its own for the field's response): 21 s on 16 vCPUs (Intel Xeon).", "Our DFT code, RPA@r²SCAN dielectric matrix at one q-point with its ground state (14 atoms, 4 k-points, 760 empty bands, 150 eV screening cutoff): 17 s on 16 vCPUs (AMD EPYC).", "Our DFT code, DD-RSH-CAM single point (14 atoms, 30 k-points): 34 s on 16 vCPUs (AMD EPYC).", "Our DFT code, DD-RSH-CAM's screened stand-in single point with band energies (14 atoms, 30 k-points, bands at 7 k-points): 59 s on 16 vCPUs (AMD EPYC).", "Our DFT code, r²SCAN single point (14 atoms, 60 k-points): 6 s on 4 vCPUs (Intel Xeon 6975P-C).", "Our DFT code, HSE06 single point with band energies (14 atoms, 30 k-points, bands at 7 k-points): 50 s on 16 vCPUs (AMD EPYC).", "Our DFT code, r²SCAN single point with band energies (14 atoms, 135 k-points, bands at 4 k-points): 12 s on 4 vCPUs (AMD EPYC).", "Our DFT code, r²SCAN DFPT Γ-point phonons, permittivity and Born charges with their ground state (14 atoms, 60 k-points, further k-points of its own for the field's response): 73 s on 4 vCPUs (Intel Xeon).", "pydefect, finite-size charge corrections, 18 runs: 2 to 3 s each on 4 vCPUs, summing to 38 s.", "Its runs, timed or not, include those on the perfect crystal, and the semilocal search for the defect's structures."]}}